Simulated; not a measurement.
{"material": "AlN with Mg on 16.7% of the cation sites and Si on 16.7% of the cation sites, as a (0001) film at -1% biaxial strain", "series": ["AlN with 8 Mg on cation sites and 8 X on cation sites, in a cell of 48 formula units, as a film at -1% strain: the element X changes", "AlN with n Mg on cation sites and n Si on cation sites, in a cell of 48 formula units, as a film at -1% strain: the number n changes", "AlN with 8 Mg on cation sites and 8 Si on cation sites, in a cell of 48 formula units, as a film: the strain changes", "AlN with 8 X on cation sites and 8 Si on cation sites, in a cell of 48 formula units, as a film at -1% strain: the element X changes"], "method": "Plane-wave PAW DFT in our DFT code, with static nuclei, in a neutral periodic cell of 48 formula units, Al32Mg8Si8N48. Structures were searched with the learned potential PET-MAD, which also proposed the steps, and relaxed on r²SCAN+rVV10's forces at the k-point (¼, ¼, ¼). Values in r²SCAN, PBEsol and LDA are each relaxed again in that functional, on its own lattice, and HSE06's are single points on the r²SCAN+rVV10 structures. Energies, gaps and charges are taken on four k-points that include Γ, after a search for lower electronic states, which also tries spin in the main method, and in the others if the gap is narrow. A gap is between the last filled and the first empty level there, a defect's included. The smooth cutoff is centred at 570 eV, or 510 eV in HSE06. The film is a bulk cell with no surfaces, whose plane is held at this strain from the same composition's stress-free wurtzite phase (positive is tensile). Its height is free. The cations are in one fixed quasi-random arrangement. Coordinations are Hoppe's effective ones, with their weighted bond lengths. The layered structure is the wurtzite's own cell, relaxed with each column's mean buckling held at zero, so it needn't be a minimum. Two cells' levels are lined up by the mean electrostatic potential at their N atoms. There is no vibrational, surface or interface energy.", "known_errors": ["The checks against measurements give mean differences, for r²SCAN+rVV10 unless another method is named. Our marks were set beforehand. A value's is in brackets, and changes between compositions or stresses have to be within 50% of their size, with 80% going the right way.", "The lattice constant a, against AlScN and GaScN films: 0.8% off on 13 values (mark 1%); the changes are 31% off; 9 of 9 go the right way. This met our marks.", "The ratio c/a, against AlScN, AlBN, GaScN and ZnMgO films: 0.9% off on 20 values (mark 1.5%); the changes are 33% off; 12 of 12 go the right way. This met our marks.", "The HSE06 gap, against AlScN, AlBN, AlYN and ZnMgO films: 12% off on 13 values (mark 10%); the changes are 39% off; 7 of 8 go the right way. This missed our marks.", "The dopant's share past which rock salt is lower than wurtzite, against where it first appears in films: 33% off on 4 values (mark 25%). This missed our marks. It's 49% against 35 to 40% in AlScN, 37% against 58% in ZnMgO, and 19% against 30% in AlCrN.", "Other dopants weren't checked, nor the effects of vacancies or strain.", "VASP's r²SCAN+rVV10 differs by 1% on 7 energies (of 339 meV per formula unit on average).", "In undoped crystals, on 33 energies (of 350 meV per formula unit on average), the differences from the RPA are 3% for r²SCAN+rVV10, 5% for r²SCAN, 9% for PBEsol, 6% for LDA and 4% for HSE06.", "A doped cell's stress-free phases are searched twice, the second time harder. So a lower form may remain.", "Another quasi-random arrangement of the dopants changed 36 energies between phases by 5% on average, and 27 meV per formula unit at most."], "energy_over_the_wurtzite_phase_meV_per_formula_unit": {"layered hexagonal (held flat)": {"r²SCAN+rVV10": 505.0, "r²SCAN": 507.6, "PBEsol": 466.8, "LDA": 476.1, "HSE06": 503.1, "methods_agree_on_the_sign": "yes"}}, "lowest_of_these": {"r²SCAN+rVV10": "wurtzite", "r²SCAN": "wurtzite", "PBEsol": "wurtzite", "LDA": "wurtzite", "HSE06": "wurtzite"}, "changes": {"from": "AlN with Mg on 16.7% of the cation sites and Si on 16.7% of the cation sites, as a (0001) film at 0% biaxial strain", "the layered hexagonal (held flat) phase's energy over the wurtzite phase's, in meV per formula unit": {"r²SCAN+rVV10": 71.3, "r²SCAN": 68.7, "PBEsol": 71.4, "LDA": 75.1, "HSE06": 70.7, "methods_agree_on_the_sign": "yes"}, "the wurtzite phase's gap, in eV": {"r²SCAN+rVV10": 0.07, "r²SCAN": 0.07, "PBEsol": 0.05, "LDA": 0.05, "HSE06": 0.07, "methods_agree_on_the_sign": "yes"}, "the wurtzite phase's last filled and first empty levels, in eV": {"HSE06": [0.01, 0.08]}}, "phases": {"wurtzite": {"search": "PET-MAD relaxed 17 starts, of which 17 kept this phase, and r²SCAN+rVV10 refined 1.", "r²SCAN+rVV10": {"a_A": 3.085, "c_A": 5.012, "c_over_a": 1.625, "mean_u": 0.3791, "least_and_most_buckling_of_a_column_A": [0.45, 0.72], "volume_per_cation_site_A3": 20.66, "by_element": {"Al": {"coordination": 3.9, "bond_A": 1.875, "bader_charge_e": 2.5}, "Mg": {"coordination": 3.9, "bond_A": 2.016, "bader_charge_e": 1.69}, "Si": {"coordination": 3.9, "bond_A": 1.762, "bader_charge_e": 3.15}, "N": {"coordination": 3.7, "bond_A": 1.862, "bader_charge_e": -2.47}}, "mean_stress_in_the_plane_GPa": -4.7}, "r²SCAN": {"a_A": 3.089, "c_A": 5.019}, "PBEsol": {"a_A": 3.095, "c_A": 5.025}, "LDA": {"a_A": 3.069, "c_A": 4.985}, "gap_eV": {"r²SCAN+rVV10": 3.56, "r²SCAN": 3.56, "PBEsol": 2.88, "LDA": 3.12, "HSE06": 4.37}}, "layered hexagonal (held flat)": {"r²SCAN+rVV10": {"a_A": 3.085, "c_A": 4.543, "c_over_a": 1.472, "mean_u": 0.5, "least_and_most_buckling_of_a_column_A": [0.0, 0.0], "volume_per_cation_site_A3": 18.72, "by_element": {"Al": {"coordination": 3.4, "bond_A": 1.803, "bader_charge_e": 2.52}, "Mg": {"coordination": 3.8, "bond_A": 1.944, "bader_charge_e": 1.7}, "Si": {"coordination": 3.3, "bond_A": 1.7, "bader_charge_e": 3.18}, "N": {"coordination": 3.3, "bond_A": 1.792, "bader_charge_e": -2.49}}, "mean_stress_in_the_plane_GPa": -35.6}, "r²SCAN": {"a_A": 3.089, "c_A": 4.584}, "PBEsol": {"a_A": 3.095, "c_A": 4.511}, "LDA": {"a_A": 3.069, "c_A": 4.454}, "gap_eV": {"r²SCAN+rVV10": 3.61, "r²SCAN": 3.57, "PBEsol": 2.97, "LDA": 3.22, "HSE06": 4.34}, "last_filled_and_first_empty_levels'_shifts_from_the_wurtzite_phase_eV": {"HSE06": [0.65, 0.62]}}}, "r²SCAN+rVV10_structure_of_the_wurtzite_phase": {"cell_A": [[9.255, 0.0, 0.0], [0.0, 10.687, 0.0], [0.0, 0.0, 10.025]], "fractional_positions": {"Al": "0.9978 0.9954 0.9989; 0.1694 0.2480 0.0022; 0.0027 0.1640 0.2497; 0.0007 0.9983 0.5013; 0.1692 0.2506 0.5029; 0.0015 0.1660 0.7491; 0.1653 0.4163 0.7447; 0.9945 0.6668 0.2497; 0.1678 0.9171 0.2492; 0.0029 0.5003 0.5045; 0.9992 0.6667 0.7479; 0.1646 0.9132 0.7486; 0.3312 0.1635 0.2479; 0.4975 0.4185 0.2507; 0.4976 0.2500 0.5017; 0.3318 0.5014 0.0046; 0.5004 0.7466 0.9956; 0.5034 0.9208 0.2531; 0.5044 0.7537 0.5006; 0.5024 0.9131 0.7518; 0.8368 0.2515 0.9973; 0.6658 0.1679 0.2505; 0.6655 0.0024 0.5014; 0.8349 0.2471 0.5011; 0.6639 0.1701 0.7478; 0.8352 0.4168 0.7470; 0.6678 0.4987 0.9997; 0.8287 0.9192 0.2548; 0.6660 0.4998 0.5018; 0.8327 0.7537 0.5034; 0.6684 0.6661 0.7494; 0.8339 0.9205 0.7509", "Mg": "0.1657 0.4132 0.2495; 0.3356 0.9975 0.9918; 0.3345 0.9995 0.5025; 0.3369 0.1655 0.7493; 0.5019 0.4172 0.7490; 0.3351 0.6724 0.7466; 0.6652 0.0039 0.9959; 0.8275 0.7532 0.9955", "Si": "0.0013 0.4994 0.9994; 0.1695 0.7441 0.9993; 0.1582 0.7503 0.4994; 0.4992 0.2557 0.0028; 0.3349 0.6638 0.2498; 0.3274 0.4967 0.5045; 0.8344 0.4176 0.2494; 0.6687 0.6659 0.2560", "N": "0.9980 0.9954 0.1904; 0.1644 0.2399 0.1857; 0.0015 0.1660 0.4378; 0.1716 0.4237 0.4491; 0.0023 0.0012 0.6874; 0.1560 0.2552 0.6880; 0.0028 0.1658 0.9407; 0.1582 0.4216 0.9469; 0.9806 0.5021 0.1787; 0.1743 0.7405 0.1847; 0.0054 0.6667 0.4385; 0.1550 0.8978 0.4345; 0.9987 0.5018 0.6904; 0.1533 0.7508 0.6704; 0.0180 0.6546 0.9452; 0.1537 0.8932 0.9417; 0.3341 0.9948 0.2003; 0.5021 0.2548 0.1843; 0.3329 0.1792 0.4327; 0.4893 0.4282 0.4397; 0.3313 0.9852 0.7033; 0.5106 0.2481 0.6790; 0.3449 0.1850 0.9530; 0.4983 0.4146 0.9599; 0.3411 0.5136 0.1929; 0.5018 0.7367 0.2002; 0.3212 0.6635 0.4330; 0.5121 0.9104 0.4355; 0.3236 0.4993 0.6736; 0.5145 0.7503 0.6800; 0.3239 0.6670 0.9528; 0.5042 0.9012 0.9353; 0.6682 0.0040 0.1992; 0.8335 0.2633 0.1909; 0.6679 0.1725 0.4362; 0.8374 0.4187 0.4259; 0.6686 0.0032 0.6898; 0.8356 0.2515 0.6897; 0.6592 0.1912 0.9412; 0.8454 0.4236 0.9420; 0.6758 0.5038 0.1991; 0.8209 0.7458 0.2047; 0.6682 0.6633 0.4302; 0.8340 0.9175 0.4431; 0.6817 0.5049 0.6826; 0.8356 0.7506 0.6912; 0.6553 0.6547 0.9363; 0.8417 0.9236 0.9311"}}, "run_times": ["one phase's search with PET-MAD, and its r²SCAN+rVV10 relaxations in our DFT code, 2 runs (96 atoms): 197 to 294 s each on 4 vCPUs (AMD EPYC).", "one phase's r²SCAN+rVV10 relaxations in our DFT code as a clamped film, with starts and steps from PET-MAD (96 atoms): 136 s on 8 vCPUs (AMD EPYC).", "one route's r²SCAN+rVV10 relaxations and elastic bands in our DFT code, with starts and steps from PET-MAD (96 atoms): 718 s on 8 vCPUs (AMD EPYC 9755).", "r²SCAN+rVV10 single points in our DFT code, with a search for lower electronic states and Bader charges (96 atoms): 272 s on 8 vCPUs (AMD EPYC 9755).", "the phases, bands and saddle relaxed again in r²SCAN, in our DFT code, with steps from PET-MAD (96 atoms): 553 s on 8 vCPUs (AMD EPYC 9755).", "r²SCAN single points in our DFT code, with a search for lower electronic states (96 atoms): 71 s on 8 vCPUs (AMD EPYC 9755).", "the phases, bands and saddle relaxed again in PBEsol, in our DFT code, with steps from PET-MAD (96 atoms): 408 s on 8 vCPUs (AMD EPYC 9755).", "PBEsol single points in our DFT code, with a search for lower electronic states (96 atoms): 61 s on 8 vCPUs (AMD EPYC 9755).", "the phases, bands and saddle relaxed again in LDA, in our DFT code, with steps from PET-MAD (96 atoms): 536 s on 8 vCPUs (AMD EPYC 9755).", "LDA single points in our DFT code, with a search for lower electronic states (96 atoms): 63 s on 8 vCPUs (AMD EPYC 9755).", "HSE06 single points in our DFT code, with a search for lower electronic states (96 atoms): 24 s on one H100."]}